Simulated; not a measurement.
{"formula": "C10H11ClO3", "space_group": "Cc", "property": "refractive index and optical absorption", "method": {"name": "r²SCAN+rVV10 by independent particles, moved to HSE06's gap, without excitons, local fields, phonons or spin–orbit coupling", "program": "dft", "known_error": "In our tests on three crystals of molecules or rare-gas atoms the refractive index was 6 to 9% too high, partly because their relaxed cells are denser than the measured ones."}, "notes": ["Local fields, which are strong in a molecule or a molecular ion, would lower the index most along its bonds, and can halve the birefringence, though they hardly changed a carbonate's.", "The onsets rest on HSE06's gap, which is too narrow in such crystals, and leave out excitons, which lower a real edge and so take back much of that error, or reverse it. In our two tests, that gap lay 0.3 and 0.4 eV above the measured edge of absorption.", "Coordinates of k are in the reciprocal axes of the conventional cell.", "The remaining notes are on the crystal's structure and ground state.", "In a crystal of molecules, the gap in r²SCAN+rVV10 was typically 35 to 45% narrower than by G₀W₀ in our tests."], "structure": {"cell": {"a": 4.97, "b": 24.25, "c": 7.803, "beta": 105.79}, "sites": [["C", "4a", 0, 0.0791, 0], ["C", "4a", 0.0532, 0.2477, 0.5704], ["C", "4a", 0.0316, 0.1242, 0.1144], ["C", "4a", 0.1351, 0.0794, 0.8649], ["C", "4a", 0.1509, 0.4008, 0.9416], ["C", "4a", 0.1974, 0.1692, 0.0935], ["C", "4a", 0.2538, 0.4169, 0.7834], ["C", "4a", 0.2952, 0.2624, 0.1312], ["C", "4a", 0.3023, 0.1232, 0.8443], ["C", "4a", 0.3353, 0.1681, 0.9598], ["H", "4a", 0.0003, 0.3671, 0.9098], ["H", "4a", 0.1114, 0.2109, 0.5083], ["H", "4a", 0.0783, 0.4253, 0.6671], ["H", "4a", 0.1117, 0.0444, 0.7757], ["H", "4a", 0.1195, 0.2747, 0.0189], ["H", "4a", 0.2272, 0.2608, 0.6815], ["H", "4a", 0.3237, 0.3902, 0.0565], ["H", "4a", 0.331, 0.2936, 0.2352], ["H", "4a", 0.4134, 0.123, 0.7427], ["H", "4a", 0.3877, 0.4534, 0.8143], ["H", "4a", 0.3684, 0.4553, 0.5129], ["O", "4a", 0.2193, 0.2128, 0.2073], ["O", "4a", 0.4118, 0.3708, 0.7511], ["O", "4a", 0.5013, 0.2103, 0.9353], ["Cl", "4a", 0.4755, 0.0411, 0.5038]], "relaxed_in": "r²SCAN+rVV10", "starting_structure": "a measured one from the Crystallography Open Database"}, "values": {"refractive_index_at_long_wavelengths": 1.73, "electronic_permittivity": 3.0, "refractive_index_at_589_nm": 1.77, "refractive_index_at_589_nm_by_polarisation": {"at 46° from a": 1.62, "along b": 1.82, "at 30° from c": 1.85}, "birefringence_at_long_wavelengths": 0.214, "birefringence_at_589_nm": 0.239, "abbe_number": 28, "onset_of_direct_absorption_at_1_per_μm_eV": 5.09, "onset_above_band_gap_eV": 0.03, "onset_of_direct_absorption_at_10_per_μm_eV": 5.09, "direct_absorption_at_589_nm_per_μm": 0, "efficiency_of_an_ideal_solar_cell_0.5_μm_thick_by_direct_absorption_percent": 0.0}, "ground_state": {"method": "r²SCAN+rVV10", "program": "dft", "energy_above_hull_meV_per_atom": 250, "magnetic_order": "none"}, "notes_on_the_results": {"notes": ["Every transition is moved up by 0.88 eV, which makes the least direct gap 5.09 eV, as in HSE06. The band gap in HSE06 is 5.05 eV, and without phonons nothing is absorbed between the two.", "The transition across r²SCAN+rVV10's least direct gap, at a point near k = (0.44, 0, −0.04), is weak: its Kane energy 2|p|²/m is 0.85 eV, as a mean over polarisations. That is summed over the 2 transitions within about 0.03 eV of the lowest. The first transition at that point whose mean Kane energy is 1 eV or more lies 0.26 eV higher. But absorption is strong just above that gap, so the transition across the least direct gap doesn't describe the edge.", "Up to 12 eV, the mean ε₂, smoothed by 0.1 eV, has peaks of 5.4 at 5.5 eV, 0.98 at 7.8 eV and 3.3 at 11.1 eV.", "The remaining notes are on the crystal's structure and ground state.", "Its volume ends 9% smaller than in the measured structure from which it began. The calculation leaves out thermal and zero-point expansion."]}, "run_times": {"this_property": ["HSE06 single point with band energies (50 atoms, 15 k-points, bands at 11 k-points): 77 s on 16 vCPUs (Intel Xeon).", "r²SCAN+rVV10 single point with independent-particle optics (50 atoms, 48 k-points, 12-point k-mesh for the optics, 191 bands, k·p interpolation between the k-points): 62 s on 16 vCPUs (Intel Xeon).", "r²SCAN+rVV10 single point with independent-particle optics (50 atoms, 48 k-points, 1 k-point for the optics, 74 empty bands): 67 s on 16 vCPUs (Intel Xeon).", "Together these used 55 vCPU-minutes."]}}